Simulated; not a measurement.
{"formula": "K3(AsF6)Cl2", "space_group": "C2/m", "property": "spin–orbit splittings at the band edges", "method": {"name": "r²SCAN with spin–orbit coupling", "program": "dft", "known_error": "In our tests on 11 semiconductors with no atom heavier than tellurium, r²SCAN's split-off energies were typically 5% under the measured ones (in Carrier and Wei, arXiv:cond-mat/0403409), while its gaps are usually too narrow, and its spin splittings have had only one test against measurement (Sakano et al., arXiv:1205.3005)."}, "notes": ["The bands, and so the gap, were made self-consistent with spin–orbit coupling, with no atom moved.", "The crystal has an inversion, which with time reversal keeps every level twofold, so no band's spins are split.", "The remaining notes are on the crystal's structure and ground state.", "The gap of a halide in r²SCAN is typically 25 to 35% too narrow, by our tests."], "structure": {"cell": {"a": 14.949, "b": 7.419, "c": 4.664, "beta": 89.73}, "sites": [["K", "2a", 0, 0, 0], ["K", "4f", 0.25, 0.25, 0.5], ["As", "2d", 0, 0.5, 0.5], ["Cl", "4i", 0.1968, 0, 0.9919], ["F", "4i", 0.3978, 0, 0.3222], ["F", "8j", 0.0412, 0.332, 0.2737]], "relaxed_in": "r²SCAN", "starting_structure": "a calculated one from the Alexandria database"}, "values": {"r²SCAN_gap_without_the_coupling_eV": 4.06, "r²SCAN_gap_with_the_coupling_eV": 4.06, "valence_top_at": "Γ", "conduction_bottom_at": "Γ", "valence_spin_splitting_meV": 0, "valence_spin_splitting_coefficient_α_eV_Å": 0, "conduction_spin_splitting_meV": 0, "conduction_spin_splitting_coefficient_α_eV_Å": 0}, "ground_state": {"method": "r²SCAN", "program": "dft", "energy_above_hull_meV_per_atom": 59, "magnetic_order": "none"}, "notes_on_the_results": {"notes": ["Without the coupling, neither edge is a threefold level that lies clear of the other bands, so no split-off energy is given."]}, "run_times": {"this_property": ["r²SCAN+SOC single point with band energies (12 atoms, 36 k-points, with a search for the band edges over many further k-points): 22 s on 16 vCPUs (Intel Xeon)."]}}